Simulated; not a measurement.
{"series": "Responses to fields and strains: Fluorite oxides with 2 Ti on cation sites, in a cell of 32 formula units, as a (111) film at -1% strain", "what_changes": "the host", "about": "These values are gathered from the members' own records, and the series may have further members that aren't given here. A pair of members is compared in the methods that have both. The methods disagree on it if two put it in opposite orders, each by more than any stated margin, and it's otherwise too close to tell if one is within that margin. Signs are counted likewise. A percentage is null where the mean size is within the margin. Agreement between methods doesn't show that they're right.", "quantities": [{"quantity": "the polar phase's static permittivity normal to the film", "methods_and_checks": ["DFT, for one domain at 0 K, from structures that the learned potential PET-MAD proposed. Each functional has its own relaxations. Against measurements, the static permittivity of stress-free cells in r²SCAN+rVV10 had errors of −31 to +145% (8 values) in HfO2 and its alloys and −11 to +27% (6 values) in ZrO2 and its alloys."], "members": [{"member": "Hf0.5Zr0.5O2", "r²SCAN+rVV10": 24.7, "r²SCAN": 25.7, "PBEsol": 26.2, "LDA": 24.4}, {"member": "HfO2", "r²SCAN+rVV10": 22.8, "r²SCAN": 23.7, "PBEsol": 24.3, "LDA": 22.8}, {"member": "ZrO2", "r²SCAN+rVV10": 26.8, "r²SCAN": 27.9, "PBEsol": 28.2, "LDA": 26.1}], "agreement": {"margin": 0.3, "all methods": {"on_each_member's_sign": {"agree": 3, "disagree": 0}, "on_each_pair's_order": {"agree": 3, "disagree": 0}}, "r²SCAN against r²SCAN+rVV10": {"on_each_member's_sign": {"agree": 3, "disagree": 0}, "on_each_pair's_order": {"agree": 3, "disagree": 0}, "mean_difference": 1.0, "mean_absolute_difference_as_percent_of_the_mean_size": 4.0, "mean_absolute_difference_in_changes_between_members_as_percent_of_their_mean_size": 5.0}, "PBEsol against r²SCAN+rVV10": {"on_each_member's_sign": {"agree": 3, "disagree": 0}, "on_each_pair's_order": {"agree": 3, "disagree": 0}, "mean_difference": 1.47, "mean_absolute_difference_as_percent_of_the_mean_size": 5.9, "mean_absolute_difference_in_changes_between_members_as_percent_of_their_mean_size": 2.5}, "LDA against r²SCAN+rVV10": {"on_each_member's_sign": {"agree": 3, "disagree": 0}, "on_each_pair's_order": {"agree": 3, "disagree": 0}, "mean_difference": -0.333, "mean_absolute_difference_as_percent_of_the_mean_size": 1.3, "mean_absolute_difference_in_changes_between_members_as_percent_of_their_mean_size": 17.5}}}, {"quantity": "the polar phase's e33, in C/m²", "methods_and_checks": ["DFT, for one domain at 0 K, from structures that the learned potential PET-MAD proposed. Each functional has its own relaxations. Signs are for an axis along the polarisation, as counted from the fluorite structure. This quantity wasn't checked against measurements in HfO2 or ZrO2."], "members": [{"member": "Hf0.5Zr0.5O2", "r²SCAN+rVV10": -1.79, "r²SCAN": -1.71, "PBEsol": -1.68, "LDA": -1.85}, {"member": "HfO2", "r²SCAN+rVV10": -1.59, "r²SCAN": -1.49, "PBEsol": -1.51, "LDA": -1.65}, {"member": "ZrO2", "r²SCAN+rVV10": -2.06, "r²SCAN": -2.01, "PBEsol": -1.9, "LDA": -2.1}], "agreement": {"margin": 0.015, "all methods": {"on_each_member's_sign": {"agree": 3, "disagree": 0}, "on_each_pair's_order": {"agree": 3, "disagree": 0}}, "r²SCAN against r²SCAN+rVV10": {"on_each_member's_sign": {"agree": 3, "disagree": 0}, "on_each_pair's_order": {"agree": 3, "disagree": 0}, "mean_difference": 0.0767, "mean_absolute_difference_as_percent_of_the_mean_size": 4.2, "mean_absolute_difference_in_changes_between_members_as_percent_of_their_mean_size": 10.6}, "PBEsol against r²SCAN+rVV10": {"on_each_member's_sign": {"agree": 3, "disagree": 0}, "on_each_pair's_order": {"agree": 3, "disagree": 0}, "mean_difference": 0.117, "mean_absolute_difference_as_percent_of_the_mean_size": 6.4, "mean_absolute_difference_in_changes_between_members_as_percent_of_their_mean_size": 17.0}, "LDA against r²SCAN+rVV10": {"on_each_member's_sign": {"agree": 3, "disagree": 0}, "on_each_pair's_order": {"agree": 3, "disagree": 0}, "mean_difference": -0.0533, "mean_absolute_difference_as_percent_of_the_mean_size": 2.9, "mean_absolute_difference_in_changes_between_members_as_percent_of_their_mean_size": 4.3}}}, {"quantity": "the polar phase's d33 with its plane clamped, in pm/V", "methods_and_checks": ["DFT, for one domain at 0 K, from structures that the learned potential PET-MAD proposed. Each functional has its own relaxations. Signs are for an axis along the polarisation, as counted from the fluorite structure. This quantity wasn't checked against measurements in HfO2 or ZrO2."], "members": [{"member": "Hf0.5Zr0.5O2", "r²SCAN+rVV10": -2.24, "r²SCAN": -2.66, "PBEsol": -2.02, "LDA": -1.71}, {"member": "HfO2", "r²SCAN+rVV10": -1.67, "r²SCAN": -1.96, "PBEsol": -1.55, "LDA": -1.29}, {"member": "ZrO2", "r²SCAN+rVV10": -2.52, "r²SCAN": -3.02, "PBEsol": -2.22, "LDA": -1.88}], "agreement": {"margin": 0.05, "all methods": {"on_each_member's_sign": {"agree": 3, "disagree": 0}, "on_each_pair's_order": {"agree": 3, "disagree": 0}}, "r²SCAN against r²SCAN+rVV10": {"on_each_member's_sign": {"agree": 3, "disagree": 0}, "on_each_pair's_order": {"agree": 3, "disagree": 0}, "mean_difference": -0.403, "mean_absolute_difference_as_percent_of_the_mean_size": 18.8, "mean_absolute_difference_in_changes_between_members_as_percent_of_their_mean_size": 24.7}, "PBEsol against r²SCAN+rVV10": {"on_each_member's_sign": {"agree": 3, "disagree": 0}, "on_each_pair's_order": {"agree": 3, "disagree": 0}, "mean_difference": 0.213, "mean_absolute_difference_as_percent_of_the_mean_size": 10.0, "mean_absolute_difference_in_changes_between_members_as_percent_of_their_mean_size": 21.2}, "LDA against r²SCAN+rVV10": {"on_each_member's_sign": {"agree": 3, "disagree": 0}, "on_each_pair's_order": {"agree": 3, "disagree": 0}, "mean_difference": 0.517, "mean_absolute_difference_as_percent_of_the_mean_size": 24.1, "mean_absolute_difference_in_changes_between_members_as_percent_of_their_mean_size": 30.6}}}, {"quantity": "the tetragonal phase's static permittivity normal to the film, with its fourfold axis at about 55° to the film's normal", "methods_and_checks": ["DFT, for one domain at 0 K, from structures that the learned potential PET-MAD proposed. Each functional has its own relaxations. Against measurements, the static permittivity of stress-free cells in r²SCAN+rVV10 had errors of −31 to +145% (8 values) in HfO2 and its alloys and −11 to +27% (6 values) in ZrO2 and its alloys."], "members": [{"member": "Hf0.5Zr0.5O2", "note": "In every method the tetragonal cell has distorted with the cell's own period, and only 30 to 67% of the Hf and Zr that could have eight bonds keep them. That can halve its permittivity.", "r²SCAN+rVV10": 29.8, "r²SCAN": 25.7, "PBEsol": 30.5, "LDA": 35.3}, {"member": "HfO2", "note": "In every method the tetragonal cell has distorted with the cell's own period, and only 37 to 43% of the Hf and Zr that could have eight bonds keep them. That can halve its permittivity. The tetragonal phase's ions don't respond linearly to fields of ±1 MV/cm in r²SCAN+rVV10, so its linear values may hold only for much smaller ones.", "r²SCAN+rVV10": 31.0, "r²SCAN": 30.9, "PBEsol": 31.9, "LDA": 32.3}, {"member": "ZrO2", "note": "In r²SCAN the tetragonal cell has distorted with the cell's own period, and only 77% of the Hf and Zr that could have eight bonds keep them. That can halve its permittivity. The other methods are in a less distorted form.", "r²SCAN+rVV10": 65.5, "r²SCAN": 63.5, "PBEsol": 81.6, "LDA": 54.1}], "agreement": {"margin": 0.5, "all methods": {"on_each_member's_sign": {"agree": 3, "disagree": 0}, "on_each_pair's_order": {"agree": 2, "disagree": 1}}, "r²SCAN against r²SCAN+rVV10": {"on_each_member's_sign": {"agree": 3, "disagree": 0}, "on_each_pair's_order": {"agree": 3, "disagree": 0}, "mean_difference": -2.07, "mean_absolute_difference_as_percent_of_the_mean_size": 4.9, "mean_absolute_difference_in_changes_between_members_as_percent_of_their_mean_size": 11.2}, "PBEsol against r²SCAN+rVV10": {"on_each_member's_sign": {"agree": 3, "disagree": 0}, "on_each_pair's_order": {"agree": 3, "disagree": 0}, "mean_difference": 5.9, "mean_absolute_difference_as_percent_of_the_mean_size": 14.0, "mean_absolute_difference_in_changes_between_members_as_percent_of_their_mean_size": 43.1}, "LDA against r²SCAN+rVV10": {"on_each_member's_sign": {"agree": 3, "disagree": 0}, "on_each_pair's_order": {"agree": 2, "disagree": 1}, "mean_difference": -1.53, "mean_absolute_difference_as_percent_of_the_mean_size": 14.4, "mean_absolute_difference_in_changes_between_members_as_percent_of_their_mean_size": 47.3}}}, {"quantity": "the monoclinic phase's static permittivity normal to the film, with its long axis (when stress-free) at about 55° to the film's normal, its twofold axis at about 55° to the film's normal and the normal within its acute angle", "methods_and_checks": ["DFT, for one domain at 0 K, from structures that the learned potential PET-MAD proposed. Each functional has its own relaxations. Against measurements, the static permittivity of stress-free cells in r²SCAN+rVV10 had errors of −31 to +145% (8 values) in HfO2 and its alloys and −11 to +27% (6 values) in ZrO2 and its alloys."], "members": [{"member": "Hf0.5Zr0.5O2", "note": "In every method the monoclinic cell lies 29 to 33% of the way from the pure phase to the tetragonal phase, so its permittivity can be far from an undistorted one's.", "r²SCAN+rVV10": 21.3, "r²SCAN": 21.6, "PBEsol": 22.2, "LDA": 21.6}, {"member": "HfO2", "note": "In r²SCAN+rVV10, PBEsol and LDA the monoclinic cell lies 25 to 28% of the way from the pure phase to the tetragonal phase, so its permittivity can be far from an undistorted one's.", "r²SCAN+rVV10": 20.3, "r²SCAN": 20.7, "PBEsol": 21.2, "LDA": 20.5}, {"member": "ZrO2", "note": "In every method the monoclinic cell lies 33 to 39% of the way from the pure phase to the tetragonal phase, so its permittivity can be far from an undistorted one's.", "r²SCAN+rVV10": 22.3, "r²SCAN": 22.4, "PBEsol": 23.1, "LDA": 22.7}], "agreement": {"margin": 0.2, "all methods": {"on_each_member's_sign": {"agree": 3, "disagree": 0}, "on_each_pair's_order": {"agree": 3, "disagree": 0}}, "r²SCAN against r²SCAN+rVV10": {"on_each_member's_sign": {"agree": 3, "disagree": 0}, "on_each_pair's_order": {"agree": 3, "disagree": 0}, "mean_difference": 0.267, "mean_absolute_difference_as_percent_of_the_mean_size": 1.3, "mean_absolute_difference_in_changes_between_members_as_percent_of_their_mean_size": 15.0}, "PBEsol against r²SCAN+rVV10": {"on_each_member's_sign": {"agree": 3, "disagree": 0}, "on_each_pair's_order": {"agree": 3, "disagree": 0}, "mean_difference": 0.867, "mean_absolute_difference_as_percent_of_the_mean_size": 4.1, "mean_absolute_difference_in_changes_between_members_as_percent_of_their_mean_size": 5.0}, "LDA against r²SCAN+rVV10": {"on_each_member's_sign": {"agree": 3, "disagree": 0}, "on_each_pair's_order": {"agree": 3, "disagree": 0}, "mean_difference": 0.3, "mean_absolute_difference_as_percent_of_the_mean_size": 1.4, "mean_absolute_difference_in_changes_between_members_as_percent_of_their_mean_size": 10.0}}}]}